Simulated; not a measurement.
{"formula": "FeSc2PuO8", "space_group": "Cmmm", "property": "electric field gradients and quadrupole couplings", "method": {"name": "r²SCAN+U (U = 2.5 eV on Fe and 1 eV on Pu)", "program": "dft", "known_error": "In our tests on 74 crystals, none a known magnet or with a U, 83 quadrupole couplings lay typically 10% from the measured ones, but small ones can be far off, and in four salts with nearly degenerate d orbitals Fe's Mössbauer splittings were mostly 1.6 to 3 times too large."}, "notes": ["The gradients are for atoms at rest. Vzz is the tensor's principal value of largest size. A coupling is the size of eQVzz/h, for the isotope's tabulated quadrupole moment Q (Stone, IAEA, INDC(NDS)-0833, 2021). A site's number counts its element's sites in the structure's order.", "Spin–orbit coupling is left out, which can move the gradients at and beside Pu. In our tests it moved some heavy elements' by next to nothing, and Bi's in Bi₂Se₃ by over half.", "The gradients are those of the magnetic state, whose order, uneven filling of the orbitals or slight distortion can give a site a gradient or an asymmetry that the structure's symmetry forbids. Where it makes a site's atoms differ, the largest is given. An NQR line leaves out the hyperfine field of that order, which would split it.", "The remaining notes are on the crystal's structure and ground state.", "In our tests on oxides, the gap in r²SCAN with a U missed measured ones by 0.5 eV on average, and was about as often too wide as too narrow.", "With spin–orbit coupling a gap in r²SCAN+U is usually too narrow, so it needn't be nearer the real one than the gap without.", "r²SCAN+U can choose the wrong magnetic order, or give one to a crystal that really has none."], "caution": "Some of these results are doubtful; see the notes after them.", "values": {"sites": {"Fe": {"Vzz_1e21_V_per_m2": -9.49, "asymmetry": 0.52}, "Sc": {"Vzz_1e21_V_per_m2": -2.77, "asymmetry": 0.7, "Vzz_axis": "along c", "isotope": "45Sc", "quadrupole_coupling_size_MHz": 14.8, "highest_NQR_line_MHz": 3.0}, "Pu": {"Vzz_1e21_V_per_m2": null}, "O1": {"Vzz_1e21_V_per_m2": 3.37, "asymmetry": 0.28, "isotope": "17O", "quadrupole_coupling_size_MHz": 2.09, "highest_NQR_line_MHz": 0.617}, "O2": {"Vzz_1e21_V_per_m2": 5.66, "asymmetry": 0.02, "isotope": "17O", "quadrupole_coupling_size_MHz": 3.5, "highest_NQR_line_MHz": 1.05}, "O3": {"Vzz_1e21_V_per_m2": -5.36, "asymmetry": 0.96, "isotope": "17O", "quadrupole_coupling_size_MHz": 3.32, "highest_NQR_line_MHz": 0.883}}}, "structure": {"cell": {"a": 6.587, "b": 6.871, "c": 6.424}, "sites": [["Fe", "2a", 0, 0, 0], ["Sc", "4l", 0, 0.5, 0.2327], ["Pu", "2d", 0, 0, 0.5], ["O", "4g", 0.2944, 0, 0], ["O", "4h", 0.2989, 0, 0.5], ["O", "8n", 0, 0.1888, 0.2587]], "relaxed_in": "r²SCAN+U (U = 2.5 eV on Fe and 1 eV on Pu)", "starting_structure": "a calculated one from the Alexandria database"}, "ground_state": {"method": "r²SCAN+U", "program": "dft", "energy_above_hull_meV_per_atom": 134, "magnetic_order": "antiferromagnetic"}, "notes_on_the_results": {"notes": ["In 10²¹ V/m², Vzz comes out as +37.5 (asymmetry 0.83) at Pu. That isn't given as a value, since the f shell may be partly filled, and this calculation can't be relied on for which of its orbitals are filled.", "Where the asymmetry is near 1, Vzz's sign and axis say little.", "The remaining notes are on the crystal's structure and ground state.", "The ground state's moments on plutonium are the spins alone, without the orbital moments that spin–orbit coupling brings. The real moments on plutonium, and their order, may be quite different, or they may vanish.", "The electrons with a U may settle in several states, and this is the lowest that a search found in this cell."]}, "run_times": {"this_property": ["r²SCAN+U single point with electric field gradients (24 atoms, 128 k-points, spin-polarised): 16 s on 16 vCPUs (AMD EPYC)."]}}